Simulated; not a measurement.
{"formula": "Mg8Bi", "space_group": "I4/mmm", "property": "orbital make-up of the electronic states", "method": {"name": "r²SCAN, with Löwdin's projections of the states", "program": "our DFT code", "known_error": "In our tests on 61 crystals, our DFT code and VASP agreed within 0.05 eV on a centre and 1 point on a share nine times in ten, but another choice of orbitals often changes a share by 10 to 60% of itself, and typically moves a centre by 0.1 eV, or by 0.3 for an early metal's d and 0.7 for a metal's p."}, "notes": ["Our DFT code projects the states on free atoms' orbitals, made orthogonal by Löwdin's method, and our own script averages over energy, so counts and shares are approximate.", "A shell's centre is the mean energy of the middle 80% of its filled states, over all its element's atoms, and its marks are the means around their 10% and 90% points. Its count includes its share of the bonds, so a formally empty shell has one too.", "Energies are from the Fermi level, and states are counted down to −17 eV. A shell may have gaps between its marks, so its centre is a mean and needn't be a level. Weight in a distant band can pull a mark far out, and the centre too.", "Densities of states are of both spins, and are converged to about 5%, except beside narrow peaks and in dips. Those at the Fermi level are averaged over about 0.1 eV, so beside a steep edge they take in its tail.", "These states are calculated without spin–orbit coupling, which would split Bi 6p."], "caution": "Some of these results are doubtful; see the notes after them.", "structure": {"cell": {"a": 9.771, "c": 4.417}, "sites": [["Mg", "8h", 0.3293, 0.3293, 0], ["Mg", "8i", 0.3367, 0, 0], ["Bi", "2a", 0, 0, 0]], "relaxed_in": "r²SCAN", "starting_structure": "a calculated one from the Alexandria database"}, "values": {"filled_shells": {"Bi 6s": {"electrons_per_atom": 2.0, "centre_eV": -11.55, "lower_mark_eV": -11.9, "upper_mark_eV": -7.2}, "Bi 6p": {"electrons_per_atom": 4.6, "centre_eV": -3.34, "lower_mark_eV": -5.4, "upper_mark_eV": -1.4}}, "states_at_the_fermi_level_per_eV_per_atom": 0.39, "mean_states_per_eV_per_atom_in_ranges_from_the_fermi_level": {"−1.5 to 0 eV": 0.34, "−0.3 to 0 eV": 0.39, "0 to 0.3 eV": 0.4, "0 to 1.5 eV": 0.45}, "shares_at_the_fermi_level_percent": {"Bi 6p": 7, "Bi 6s": 1, "the rest": 92}, "states_at_the_fermi_level_per_eV_per_atom_of_its_element": {"Bi 6s": 0.019, "Bi 6p": 0.26}}, "ground_state": {"method": "r²SCAN", "program": "our DFT code", "energy_above_hull_meV_per_atom": 61, "magnetic_order": "none"}, "notes_on_the_results": {"notes": ["Within 1.5 eV of the Fermi level the density of states, per eV and atom and averaged over about 0.1 eV, is highest (0.49) at +0.80 eV. Within 1.5 eV of the Fermi level it is lowest (0.28) at −1.35 eV.", "The rest of the states lies in shells that aren't named, such as most elements' outer s, or in no orbital, as between the atoms. At the Fermi level it is so large that the named shells are a poor description. Most metals' empty p shells aren't projected on, so their neighbours' counts and shares take in part of that weight."]}, "run_times": {"this_property": ["Our DFT code, r²SCAN single point with density of states (9 atoms, 9×9×9 k-mesh, 16×16×16 k-mesh for the density of states): 30 s on 16 vCPUs (AMD EPYC)."]}}